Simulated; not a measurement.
{"formula": "Ir2InGa2", "space_group": "I4/mmm", "property": "relaxed structure and formation energy", "method": {"name": "r²SCAN", "program": "our DFT code", "known_error": "On alloys and other crystals with few anions or none in our tests, it missed measured formation enthalpies by 0.05 eV per atom and volumes by 1.5% on average. Its competing phases and elements may have used any of our builds. Put on one zero, their energies agreed within 0.13 meV per atom in nine of ten, but about one magnetic run in fifty ended in another state."}, "notes": ["A learned potential took the relaxation's first steps, and DFT finished it. No distortion of lower symmetry was looked for, except any that an order of spins or orbitals brings, so the crystal may be unstable against one.", "The values with spin–orbit coupling rest on a further run, with no atom moved. All the others leave it out. In our tests on six compounds, our DFT code and VASP differed by 0.01 eV per atom on average in the coupling's effect on the formation energy.", "The hull is built from a list of measured and predicted phases of these elements, in the same method. Most of those were relaxed by a learned potential and then loosely by DFT, which in a few left the potential's cell as it was.", "In our tests the cohesive energies of 22 transition metals missed by 0.4 eV per atom on average, and a compound carries its elements' errors in proportion.", "The states at the Fermi level are averaged over about 0.1 eV.", "The formation energy is relative to fcc Ir, tetragonal In and α-Ga.", "Our list of phases has no other structure of this formula, so none was compared."], "values": {"formation_energy_eV_per_atom": -0.341, "energy_above_hull_meV_per_atom": 94, "cohesive_energy_eV_per_atom": 4.81, "band_gap_eV": 0.0, "states_at_fermi_level_per_eV_per_atom": 0.21, "unenhanced_sommerfeld_coefficient_mJ_per_K2_per_mol_of_atoms": 0.49, "density_g_per_cm3": 12.78, "volume_Å3_per_atom": 16.6, "magnetic_order": "none", "formation_energy_with_spin_orbit_eV_per_atom": -0.324, "band_gap_with_spin_orbit_eV": 0.0, "states_at_fermi_level_with_spin_orbit_per_eV_per_atom": 0.22, "dimensions_of_bonding": 3, "is_polar": false, "nearest_neighbours_Å": {"Ir–Ga": 2.54, "Ir–In": 2.91}, "neighbours": {"Ir": "4 Ga at 2.54 Å, 1 Ir at 2.68 Å and 4 In at 2.91 Å", "In": "8 Ir at 2.91 Å [distorted cube]", "Ga": "4 Ir at 2.54 Å and 4 Ga at 2.59 Å"}, "shortest_distances_of_other_pairs_Å": {"In–Ga": 3.6, "In–In": 3.66}, "lowest_mixture_of_other_formulas": [{"formula": "Ir2In2Ga", "space_group": "Immm", "share_of_atoms": 0.5, "formation_energy_eV_per_atom": -0.368, "structure_is_from": "Alexandria"}, {"formula": "Ir3Ga5", "space_group": "P-4n2", "share_of_atoms": 0.4, "formation_energy_eV_per_atom": -0.517, "structure_is_from": "the Materials Project"}, {"formula": "IrGa", "space_group": "C2/m", "share_of_atoms": 0.1, "formation_energy_eV_per_atom": -0.441, "structure_is_by_analogy": true}], "energy_above_that_mixture_meV_per_atom": 94}, "structure": {"cell": {"a": 3.66, "c": 12.393}, "sites": [["Ir", "4e", 0, 0, 0.3919], ["In", "2a", 0, 0, 0], ["Ga", "4d", 0, 0.5, 0.25]], "relaxed_in": "r²SCAN", "before_relaxation": {"source": "a calculated one from the Alexandria database", "space_group": "I4/mmm", "cell": {"a": 3.696, "c": 12.501}, "sites": [["Ir", "4e", 0, 0, 0.3921], ["In", "2a", 0, 0, 0], ["Ga", "4d", 0, 0.5, 0.25]]}}, "notes_on_the_results": {"notes": ["The IrGa in the mixture lies 11 meV per atom below a measured form, which is in space group Pm-3m (COD 1523837).", "No lower state came from starting with parallel spins."]}, "run_times": {"relaxation_and_ground_state": ["The learned potential PET-MAD, first guess at the structure, which DFT may not use (5 atoms): 20 s on 4 vCPUs (AMD EPYC).", "Our DFT code, r²SCAN single point, 5 runs (5 atoms): from 6 s (400 k-points, spin-polarised, light settings) to 11 s (1,125 k-points) on 4 vCPUs (Intel Xeon), summing to 44 s.", "Our DFT code, r²SCAN relaxation (5 atoms, 512 k-points, 5 steps): 14 s on 4 vCPUs (Intel Xeon).", "Our DFT code, r²SCAN single point with band energies (5 atoms, 512 k-points, bands at 256 k-points): 15 s on 4 vCPUs (Intel Xeon).", "Our DFT code, r²SCAN single point with density of states (5 atoms, 243 k-points, 1,944-point k-mesh for the density of states): 14 s on 4 vCPUs (Intel Xeon).", "Our DFT code, r²SCAN+SOC single point with density of states (5 atoms, 243 k-points, 1,944-point k-mesh for the density of states): 21 s on 16 vCPUs (Intel Xeon).", "Together these used 13 vCPU-minutes."]}}